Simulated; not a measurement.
{"formula": "YV2Ge2", "space_group": "I4/mmm", "property": "Bader charges", "method": {"name": "r²SCAN, with Bader's analysis of the density", "program": "our DFT code", "known_error": "In our tests on over 100 crystals, our DFT code's and VASP's mean charges of an element differed by 0.01 e in the median, and by about 0.3 e at most, in perchlorates, where our DFT code's match a calculation with all the electrons."}, "notes": ["A Bader charge is not an oxidation state: in a salt it's usually smaller, and in an alloy it also counts how the atoms share the space.", "Our own script averages the atoms' charges, and gives any maximum of the density on a bond between two like atoms of a non-metal or metalloid to those atoms.", "Electrons between the atoms, as in an electride, count as an atom's unless the density has a maximum there."], "caution": "The crystal's structure or ground state is in some doubt; see the notes after the results.", "values": {"mean_charges_e": {"Y": 1.67, "V": 0.65, "Ge": -1.48}, "mean_basin_volumes_Å3": {"Y": 15.3, "V": 13.3, "Ge": 23.0}}, "structure": {"cell": {"a": 3.91, "c": 11.496}, "sites": [["Y", "2a", 0, 0, 0], ["V", "4d", 0, 0.5, 0.25], ["Ge", "4e", 0, 0, 0.3907]], "relaxed_in": "r²SCAN", "starting_structure": "a calculated one from the Alexandria database"}, "ground_state": {"method": "r²SCAN", "program": "our DFT code", "energy_above_hull_meV_per_atom": 15, "magnetic_order": "antiferromagnetic"}, "notes_on_the_results": {"notes": ["The remaining notes are on the crystal's structure and ground state.", "Only some starts reach its moments, and DFT often gives such a metal moments that the real one lacks, so this one's may not be real."]}, "run_times": {"this_property": ["Our DFT code, r²SCAN single point with Bader charges (5 atoms, 972 k-points, spin-polarised): 71 s on 4 vCPUs (AMD EPYC)."]}}